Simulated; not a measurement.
{"property": "adsorption energy", "adsorbate": "HCOOH", "adsorbate_name": "formic acid", "adsorbate_formula": "CH2O2", "surface": "bare α-MoO₃(010)", "series": ["Adsorption of the carboxylic acids, RCOOH, on bare α-MoO₃(010), changing the group R", "Adsorption of HCOOH on bare oxides, changing the oxide"], "definition": "The energy of the slab with one adsorbate, less those of the relaxed clean slab and the free adsorbate, so that a negative one means binding. It has no zero-point, thermal or spin–orbit term.", "method": "Plane-wave PAW DFT, with a dipole correction and Gaussian smearing of 0.01 eV, extrapolated to none. r²SCAN+rVV10 relaxed the slabs at a cutoff of 570 eV with a shifted 2×2 mesh. rev-vdW-DF2, RPBE-D3, HSE06-D3 and ωB97M-V are self-consistent single points on those structures, at 510 eV (570 for ωB97M-V). D3 is the dftd3 library's, with zero damping for RPBE and Becke–Johnson damping for HSE06. The free adsorbate is in a box, at Γ. The DFT code's cutoffs are the middle of a smooth edge, and its single points have its search for lower electronic states. The slab's runs have no spin, and that with the adsorbate was tested for a magnetic state.", "slab": "The slab was cut from the bulk crystal, with one double layer of octahedra, of which the lower Mo and two in three of their O are held. Its cell has 54 O and 18 Mo, and one adsorbate on one side, which is 0.77 per nm².", "search": "The learned potential PET-MAD with D3 proposed poses from 80 starts and 48 further moves. DFT took a few steps in 10 trials, and went on to relax 3. The search was for the whole molecule, and didn't look for its reactions, whose products may lie much lower. Starts were put in contact, so a barrier may lie between the gas and a structure here.", "known_errors": "Against 25 measured energies of small molecules on bare MgO, TiO₂ and ZnO, r²SCAN+rVV10 passed our check. It missed them by 0.12 eV on average (20% of their mean), always binding too strongly, and changes between like cases by 0.08 eV (23%). The other methods' errors in the energies were 9% in rev-vdW-DF2, 17% in RPBE-D3, 24% in HSE06-D3 and 19% in ωB97M-V. In 76 adsorptions of molecules on silicon and, less often, its oxide and nitride, mostly weak ones, the mean differences from our values corrected to CCSD(T) were 8% (0.05 eV) for r²SCAN+rVV10, 10% for rev-vdW-DF2, 12% for ωB97M-V, 15% for RPBE-D3 and 17% for HSE06-D3. In 70 random cases, two searches that were at least as thorough as this one differed by over 0.05 eV in five (by up to 1.2 eV, or about 50%), and in a sixth only one of them found a minimum with the molecule whole. So a lower structure is missed in a few per cent or more. In 25 cases, 1.3 to 2 times the area moved the energy by 0.02 eV on average (1%), and 0.19 at most. In 27 cases on nine crystalline faces, a slab half as thick again moved it by 0.01 eV on average (1%) and 0.08 at most, but on rutile TiO₂(110) the thickness moved it by up to 0.3 eV (12%).", "notes": ["The face's indices are those of the setting Pbnm. The slab is one sheet, which is too thin for a step that removes Mo."], "adsorption_energy_eV": {"r²SCAN+rVV10": -0.5, "rev-vdW-DF2": -0.35, "RPBE-D3": -0.28, "HSE06-D3": -0.37, "ωB97M-V": -0.46}, "agreement": "The 5 functionals agree on the sign. They span 0.22 eV, or 44% of r²SCAN+rVV10's value.", "log10_of_the_desorption_rate_per_s": {"about": "Only an estimate, which takes the binding energy for the barrier. Its prefactor of 1e16 per second is assumed, and could be off by two or three powers of ten. Each 0.1 eV of error in the energy is about another, and r²SCAN+rVV10 mostly binds too strongly, so the true rate is probably higher, and may lie outside the range. A reaction may come first.", "150 °C": {"r²SCAN+rVV10": 10, "range_over_the_functionals": [10, 13]}, "300 °C": {"r²SCAN+rVV10": 12, "range_over_the_functionals": [12, 14]}}, "in_r²SCAN+rVV10": {"geometry": {"about": "A bond here is a distance within 0.4 Å of the sum of two covalent radii, or 0.3 Å with H.", "binding": "No atom of it is within bonding distance of the surface. It donates 1 hydrogen bond.", "hydrogen_bonds_ang": [{"adsorbate O–H···O": 1.97}], "height_of_its_lowest_O_over_the_outermost_O_ang": 0.32, "its_most_changed_bonds_free_and_adsorbed_ang": {"C–O": [[1.343, 1.324], [1.197, 1.208]], "O–H": [[0.97, 0.976]], "C–H": [[1.098, 1.097]]}, "largest_move_in_the_slab_but_for_H_ang": {"O": 0.18}, "shortest_distance_to_its_periodic_images_ang": 9.46}, "parts_of_the_energy_eV": {"straining_the_slab": 0.07, "straining_the_adsorbate": 0.02, "joining_the_two_in_those_shapes": -0.59}, "rVV10's_term_within_the_whole_eV": -0.2, "bader_charges_e": {"net_on_the_adsorbate's_atoms": 0.01, "at_its_closest_bonds_before_and_after": {"adsorbate H (which had bonds to 1 O)": [0.59, 0.62], "surface O (which had bonds to 1 Mo)": [-0.7, -0.77]}}, "dipole_of_the_free_adsorbate_debye": 1.55, "shift_of_the_vacuum_level_on_adsorption_eV": -0.33, "vibrations": {"about": "Harmonic and unscaled. The slab is fixed. Modes against the surface are rough, and those under 100 cm⁻¹ aren't listed.", "free_per_cm": [3706, 3030, 1809, 1400, 1300, 1117, 1044, 693, 631], "adsorbed_per_cm": [3580, 3049, 1766, 1405, 1345, 1176, 1059, 781, 661, 170, 148, 111], "change_of_zero_point_energy_on_adsorption_eV": 0.04}, "structure": {"about": "In Å, from the slab's nearest atom, with z along the outward normal.", "cell_ang": [[11.036, 0.0, 0.0], [0.0, 11.71, 0.0], [0.0, 0.0, 23.0]], "adsorbate": ["O 1.31 -1.26 2.26", "C 1.99 -2.10 1.50", "O 1.94 -2.12 0.29", "H 0.77 -0.69 1.67", "H 2.60 -2.78 2.11"], "nearest_atoms_of_the_slab": ["O 0.00 0.00 0.00", "O -0.06 -4.03 -0.02", "O 3.93 -4.04 -0.02", "O 3.83 -0.01 0.00", "O 3.80 -2.07 -1.87", "O 0.04 -2.07 -1.88", "O 1.92 -0.22 -2.17", "O 1.92 -4.10 -2.16", "Mo 3.78 -3.81 -1.66", "Mo 0.07 -3.81 -1.67", "Mo 3.77 0.09 -1.66", "Mo 0.08 0.09 -1.67"]}}, "orbital_levels_from_the_vacuum_eV": {"about": "A thin slab's edges differ from a thick crystal's, and may be those of either face. An empty level within 1.2 eV of the vacuum is left out.", "r²SCAN+rVV10": {"clean_slab_over_the_whole_zone": {"highest_filled": -8.9, "lowest_empty": -6.58}, "free_adsorbate": {"highest_filled": -7.23}, "clean_slab_on_the_mesh": {"highest_filled": -9.01, "lowest_empty": -6.4}, "with_the_adsorbate_on_the_mesh": {"highest_filled": -7.72, "lowest_empty": -6.06, "shares_of_those_on_the_adsorbate": [0.93, 0.0]}}, "HSE06": {"clean_slab_over_the_whole_zone": {"highest_filled": -9.62, "lowest_empty": -6.35}, "free_adsorbate": {"highest_filled": -8.21}, "clean_slab_on_the_mesh": {"highest_filled": -9.74, "lowest_empty": -6.15}, "with_the_adsorbate_on_the_mesh": {"highest_filled": -8.61, "lowest_empty": -5.82, "shares_of_those_on_the_adsorbate": [0.93, 0.0]}}}, "runs_below": "They are those on the slab with its adsorbate, and any that ran out of memory. The references' had like inputs, and are left out with their warnings. The first steps were stopped after six on purpose, which the DFT code can call a failure.", "run_times": ["search for poses with the learned potential PET-MAD-S 1.6.0 and D3 (77 atoms): 626 s on 16 vCPUs (Intel Xeon).", "r²SCAN+rVV10 first steps from several poses in the DFT code, 3 runs (77 atoms): 514 to 1,106 s each on 8 vCPUs (Intel Xeon).", "r²SCAN+rVV10 relaxation, 3 runs (77 atoms): 328 to 1,052 s each on 8 vCPUs (Intel Xeon).", "r²SCAN+rVV10 forces at displaced structures, for vibrations, in the DFT code (77 atoms): 984 s on 8 vCPUs (AMD EPYC).", "r²SCAN+rVV10 single point, 2 runs (77 atoms): 350 to 531 s each on 8 vCPUs (AMD EPYC, Intel Xeon).", "rev-vdW-DF2 and RPBE single points (77 atoms): 57 s on 8 vCPUs (AMD EPYC).", "HSE06 single point (77 atoms): 755 s on 8 vCPUs (AMD EPYC).", "run in the DFT code that needed more memory: 3,495 s on 8 vCPUs (Intel Xeon).", "ωB97M-V single point (77 atoms): 1,504 s on 16 vCPUs (AMD EPYC)."]}